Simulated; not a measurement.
{"formula": "MgSnP2O7", "space_group": "P2_1/c", "property": "refractive index and optical absorption", "method": {"name": "r²SCAN by independent particles, moved to HSE06's gap, without excitons, local fields, phonons or spin–orbit coupling", "program": "dft", "known_error": "In our tests on 54 crystals with direct gaps over 1.2 eV, it missed the refractive index measured below the gap by 3% on average, while Abbe numbers were about a quarter too high, and absorption near the edge was often only half the measured."}, "notes": ["Coordinates of k are in the reciprocal axes of the conventional cell.", "The remaining notes are on the crystal's structure and ground state.", "The gap in r²SCAN is typically 20 to 30% too narrow, by our tests."], "caution": "The crystal's structure or ground state is in some doubt; see the notes after the results.", "structure": {"cell": {"a": 6.971, "b": 9.402, "c": 9.316, "beta": 109.73}, "sites": [["Mg", "4e", 0.1881, 0.0564, 0.2941], ["Sn", "4e", 0.303, 0.1134, 0.9483], ["P", "4e", 0.0159, 0.7055, 0.9608], ["P", "4e", 0.4044, 0.7355, 0.7275], ["O", "4e", 0.0163, 0.5945, 0.8444], ["O", "4e", 0.011, 0.1435, 0.0991], ["O", "4e", 0.1504, 0.181, 0.4642], ["O", "4e", 0.2252, 0.6847, 0.0983], ["O", "4e", 0.3603, 0.5778, 0.7207], ["O", "4e", 0.4025, 0.2291, 0.3121], ["O", "4e", 0.4206, 0.696, 0.3776]], "relaxed_in": "r²SCAN", "starting_structure": "a calculated one from the Materials Project"}, "values": {"refractive_index_at_long_wavelengths": 1.77, "electronic_permittivity": 3.13, "refractive_index_at_589_nm": 1.8, "refractive_index_at_589_nm_by_polarisation": {"along b": 1.78, "at 4° from c": 1.79, "nearly perpendicular to the bc plane": 1.83}, "birefringence_at_long_wavelengths": 0.033, "birefringence_at_589_nm": 0.046, "abbe_number": 30, "onset_of_direct_absorption_at_1_per_μm_eV": 4.87, "onset_above_band_gap_eV": 0.12, "onset_of_direct_absorption_at_10_per_μm_eV": 4.87, "direct_absorption_at_589_nm_per_μm": 0, "efficiency_of_an_ideal_solar_cell_0.5_μm_thick_by_direct_absorption_percent": 0.0}, "ground_state": {"method": "r²SCAN", "program": "dft", "energy_above_hull_meV_per_atom": 36, "magnetic_order": "none"}, "notes_on_the_results": {"notes": ["Every transition is moved up by 0.66 eV, which makes the least direct gap 4.87 eV, as in HSE06. The band gap in HSE06 is 4.76 eV, and without phonons nothing is absorbed between the two.", "The transition across r²SCAN's least direct gap, at a point near k = (0.17, 0, 0.17), is weak: its Kane energy 2|p|²/m is 0.52 eV, as a mean over polarisations. The first transition at that point whose mean Kane energy is 1 eV or more lies 0.04 eV higher. But absorption is strong just above that gap, so the transition across the least direct gap doesn't describe the edge.", "The polarisations' onsets lie close together: their spread, from where one reaches 1 per μm to where all do, is 0.07 eV.", "Up to 12 eV, the mean ε₂, smoothed by 0.1 eV, has peaks of 4.6 at 5.0 eV, 3.5 at 6.3 eV, 3.1 at 7.8 eV and 2.2 at 9.3 eV.", "The onsets share the error of HSE06's gap. In our tests on crystals other than halides to which it gave 4 to 6 eV, HSE06 missed 14 measured band gaps by 0.4 eV on average, nearly always too narrow, and 28 edges of absorption by as much, either way.", "The remaining notes are on the crystal's structure and ground state.", "The crystal's relaxation moved far from the starting structure.", "Learned potentials relaxed some other structures of this formula and put them higher, and DFT didn't calculate them, so one may still be lower."]}, "run_times": {"this_property": ["HSE06 single point with band energies (44 atoms, 12 k-points, bands at 8 k-points): 49 s on 16 vCPUs (AMD EPYC).", "r²SCAN single point with independent-particle optics (44 atoms, 36 k-points, 278 bands, k·p interpolation between the k-points): 47 s on 16 vCPUs (Intel Xeon).", "r²SCAN single point with independent-particle optics (44 atoms, 36 k-points, 1 k-point for the optics, 74 empty bands): 20 s on 16 vCPUs (AMD EPYC).", "Together these used 31 vCPU-minutes."]}}